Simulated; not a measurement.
{"title": "CHF₃ breaking its C–F bond, on bare anatase TiO₂(001)", "sort": "an etchant's dissociation", "process": "chemical etching, by neutral molecules or atoms in a vacuum, with no ions, light or solvent", "equation": "the surface + CHF₃(g) → CF₂ (near the surface, with no covalent bond to it) + F (on 1 Ti) + H (on 1 O), with the surface's Ti91–O101 parted", "notation": "A star marks an atom that is bound to the rest of the solid, a dot a dangling bond, and (g) one molecule or atom in the gas.", "surface": "bare anatase TiO₂(001).", "molecules": ["CHF₃, trifluoromethane"], "series": [{"series": "A molecule breaks one of its bonds on a bare surface (the surface: bare anatase TiO₂(001))", "what_changes": "the etchant", "here": "CHF₃"}, {"series": "A molecule breaks one of its bonds on a bare surface (the etchant: CHF₃)", "what_changes": "the surface and its site", "here": "bare anatase TiO₂(001)"}], "method": {"slab": "The slab was cut from the bulk crystal, with 4 trilayers, of which the lowest 2 are held. Its back is bare and relaxed. For this record DFT relaxed all but the 54 held atoms of the slab's 108 (Ti₃₆O₇₂), in a periodic cell of 11.33 by 11.33 Å at 90° (1.28 nm²) that is 25 Å high.", "dft": "Plane-wave PAW DFT, with a cutoff of 570 eV (around which the plane waves fade out), a 2×2 mesh of k-points shifted from Γ by 0.5 and 0.5 of a step, Gaussian smearing of 0.01 eV and a dipole correction. Each gas is one molecule in a box, at the same cutoff. Structures were converged on r²SCAN+rVV10's own forces, to 0.03 eV/Å unless a doubt says otherwise, by our optimiser, in which a learned potential only chooses the next point. Each energy is then a single point with a search for lower electronic states, magnetic ones included. The values in HSE06-D3(BJ), rev-vdW-DF2, RPBE and ωB97M-V are such single points on r²SCAN+rVV10's structures, and not those methods' own minima or saddles. RPBE has no dispersion term, so can put a state that dispersion binds, as it does a large adsorbed molecule, far too high.", "search": "Paths were searched with the potential PET-MAD (PET-MAD-S 1.6, learned from r²SCAN without spin), with D3(BJ) added. From 2 choices of reacting atoms it relaxed 149 poses with the bonds half made, tried to climb from 22 of them to saddles, and drove the bonds from 10 other starts, and found 16 paths, repeats included. 5 of the lowest paths were then tried in DFT. The record gives one that runs downhill from the gas if there is one, and otherwise the lowest, preferring those without side reactions. Each saddle has a negative curvature in DFT, and was followed down on both sides. A lower path, or another reaction altogether, may exist. Any barrier between the gas and the path's start wasn't searched for in DFT. Beside those counts, a second search from 39 new starts, with another learned potential, offered DFT two further paths. The lowest product was sought from poses of the whole gas, and then by 638 relaxations in another learned potential, with the fragments set down at random sites or as in like cases' products. DFT relaxed 6 of the forms that those searches gave. The times that are listed leave out those searches' runs on the potentials.", "zero_point_terms": "They are harmonic, from the vibrations of 12 atoms at and around the reacting bonds, with all the others held.", "warnings": "The optimiser's points go through the program's interface for dynamics, which can warn of a trajectory's energy whenever the search jumps to an unrelated structure. A real change of electronic state at a given structure shows against its single point, and is then listed as a doubt."}, "known_errors": ["This sort of step hasn't been checked against measurements. Where 17 saddles from the same search were set against experiments, mostly for small molecules on silicon and metals, r²SCAN+rVV10's energy from the gas was off by 0.38 eV on average (70% of their mean size), and too low in 16.", "In a random 44 steps with a whole barrier, a harder search from another seed moved that by a mean 0.04 eV (3%), and lowered no highest saddle by over 0.05 eV, but in two it found only a barrier 0.3 or 0.5 eV (5 or 48%) higher. Of eight with a partial or stray path, it lowered one by 1.05 eV (75% of those barriers' mean). Of 11 with no barrier, it gave a saddle in one. ", "Energies are electronic ones, extrapolated to no smearing, with no zero-point, thermal or entropy terms and no spin–orbit coupling. They hold for this slab and coverage, and the slab's size wasn't varied for this case.", "The usual search tries only some starts, at nearby pairs of sites, so for a dissociation it can miss a much easier route, such as an attack from another side or by a farther atom."], "doubts": ["This slab is the plain cut, which leaves out any reconstruction of the real clean face. An adsorbate can open its strained Ti–O–Ti bridges.", "Some of these results are doubtful; see the notes after them."], "reacting_bonds": {"mechanism_searched": "One C–F bond parts. The halves were drawn towards open atoms of the surface, but are free to end anywhere, or to part further.", "site_and_mechanism": "with F drawn to Ti and C to O", "bonds_to_break": ["F111–C109"], "pairs_that_the_search_drew_together": ["Ti91–F111", "O101–C109"]}, "outcome": "One saddle was found on the path. At its highest saddle the molecule is also losing an H, so that isn't the saddle of the named bond's plain splitting. The lowest product found with no other bond of the gas parted is CHF₂ (on 1 O and 1 Ti) + F (on 1 Ti). At another site the product's fragments didn't hold, but parted further as DFT relaxed them, for a reaction energy of -3.52 eV in r²SCAN+rVV10.", "values": [{"quantity": "barrier, for a later part of the step", "definition": "The energy of the saddle less that of the path's start.", "eV": {"r²SCAN+rVV10": 0.66, "HSE06-D3(BJ)": 0.71, "rev-vdW-DF2": 0.59, "RPBE": 0.5, "ωB97M-V": 0.8}, "agreement": "The slab's 4 methods with dispersion span 0.21 eV, or 32% of r²SCAN+rVV10's value.", "zero_point_term_to_add_eV": {"r²SCAN+rVV10": -0.19}}, {"quantity": "saddle's energy from the gas, for a later part of the step", "definition": "The energy of the saddle less that of the reactants apart. It's negative where the saddle lies below the gas's level.", "eV": {"r²SCAN+rVV10": 0.07, "HSE06-D3(BJ)": 0.16, "rev-vdW-DF2": 0.21, "RPBE": 0.6, "ωB97M-V": 0.18}, "agreement": "The slab's 4 methods with dispersion agree on the sign, and span 0.14 eV. RPBE, without dispersion, has the same sign as r²SCAN+rVV10.", "zero_point_term_to_add_eV": {"r²SCAN+rVV10": -0.15}}, {"quantity": "reverse barrier, for a part of the step", "definition": "The energy of the saddle less that of the path's end.", "eV": {"r²SCAN+rVV10": 0.17, "HSE06-D3(BJ)": 0.22, "rev-vdW-DF2": 0.14, "RPBE": 0.17, "ωB97M-V": 0.4}, "agreement": "The slab's 4 methods with dispersion span 0.26 eV, or 153% of r²SCAN+rVV10's value.", "zero_point_term_to_add_eV": {"r²SCAN+rVV10": -0.05}}, {"quantity": "largest rise", "definition": "Each method's own largest rise from one state to a later one, between the reactants and the products, among the states that it calculated. In r²SCAN+rVV10 it's from the path's start to the saddle.", "eV": {"r²SCAN+rVV10": 0.66, "HSE06-D3(BJ)": 0.71, "rev-vdW-DF2": 0.59, "RPBE": 0.6, "ωB97M-V": 0.8}, "agreement": "The slab's 4 methods with dispersion span 0.21 eV, or 32% of r²SCAN+rVV10's value.", "zero_point_term_to_add_eV": {"r²SCAN+rVV10": -0.19}}, {"quantity": "adsorption energy", "definition": "The energy of the path's start less that of the reactants apart. It's negative where the gas binds, before it reacts. Only places near the reacting sites were searched.", "eV": {"r²SCAN+rVV10": -0.59, "HSE06-D3(BJ)": -0.56, "rev-vdW-DF2": -0.38, "RPBE": 0.09, "ωB97M-V": -0.62}, "agreement": "The slab's 4 methods with dispersion agree on the sign, and span 0.24 eV, or 41% of r²SCAN+rVV10's value. RPBE, without dispersion, has the opposite sign to r²SCAN+rVV10.", "zero_point_term_to_add_eV": {"r²SCAN+rVV10": 0.04}}, {"quantity": "reaction energy", "definition": "The energy of the path's end less that of the reactants apart. It's negative where the step releases energy. The product is the minimum in which this path ends, and may not be the lowest.", "eV": {"r²SCAN+rVV10": -0.1, "HSE06-D3(BJ)": -0.06, "rev-vdW-DF2": 0.07, "RPBE": 0.43, "ωB97M-V": -0.22}, "agreement": "The slab's 4 methods with dispersion disagree on the sign, and span 0.29 eV. RPBE, without dispersion, has the opposite sign to r²SCAN+rVV10.", "zero_point_term_to_add_eV": {"r²SCAN+rVV10": -0.1}}, {"quantity": "reaction energy to the lowest product found", "definition": "The energy of the same bond's splitting, to the lowest product of a separate search over sites and conformers, which a learned potential proposed and DFT relaxed. No path to that product was calculated. This case's series take this value. In it C109 is bonded to H110, O101, F112 and F113; F111 is bonded to Ti91. The lowest product also has Ti91–O101 parted, which its energy includes.", "eV": {"r²SCAN+rVV10": -2.65, "HSE06-D3(BJ)": -2.54, "rev-vdW-DF2": -2.32, "RPBE": -1.73, "ωB97M-V": -2.55}, "agreement": "The slab's 4 methods with dispersion agree on the sign, and span 0.33 eV, or 12% of r²SCAN+rVV10's value. RPBE, without dispersion, has the same sign as r²SCAN+rVV10."}], "states": {"about": "All of these are r²SCAN+rVV10's, unless a key names another method. An atom's number is its place in the cell, and a bonded neighbour is any atom within about 1.3 times the sum of the covalent radii, which at a saddle can be a mere contact. Energies count from the surface before the step, with any arriving gas far away. An imaginary wavenumber is from DFT's curvature along a direction that the optimiser's model gave, so its size is a lower limit. Stiff vibrations are the harmonic ones above 1300 cm⁻¹, of the atoms around the reacting bonds alone. A slab's gap and edges are those of the whole thin slab at its k-points, surface states and underside included, so they aren't the material's own. Those points omit Γ, so they can overstate even the slab's gap, and serve only to compare states. Where a molecule has no bound empty level, its LUMO is a state of its box. The dipole is the whole cell's, and is positive where its positive end is on top.", "in_order": [{"state": "the surface before the step", "is": "a minimum", "bonded_neighbours_Å": {"Ti91": "O100 1.74, O73 1.92, O88 1.94, O82 1.94, O101 2.19", "O101": "Ti92 1.74, Ti91 2.19"}, "bader_charges_e": {"Ti91": 2.29, "O101": -1.1}, "gap_eV": {"r²SCAN+rVV10": 2.63, "HSE06-D3(BJ)": 3.79}, "band_edges_from_the_vacuum_eV": {"r²SCAN+rVV10": {"highest_filled": -6.86, "lowest_empty": -4.22}, "HSE06-D3(BJ)": {"highest_filled": -7.54, "lowest_empty": -3.76}}, "dipole_e_Å": -0.01}, {"state": "the arriving gas", "is": "a molecule of CHF₃", "lengths_Å": {"F111–C109": 1.34}, "stiff_vibrations_per_cm": [1378, 1383, 3103], "bonded_neighbours_Å": {"C109": "H110 1.09, F112 1.34, F111 1.34, F113 1.34", "F111": "C109 1.34"}, "bader_charges_e": {"C109": 1.93, "F111": -0.67}, "homo_lumo_gap_eV": {"r²SCAN+rVV10": 9.86, "HSE06-D3(BJ)": 10.66}}, {"state": "the path's start", "is": "a minimum", "energy_eV": -0.59, "lengths_Å": {"F111–C109": 1.4, "Ti91–F111": 2.23, "O101–C109": 2.79}, "stiff_vibrations_per_cm": [1407, 3173], "bonded_neighbours_Å": {"Ti91": "O100 1.73, O82 1.89, O73 1.91, O88 1.91, F111 2.23", "O101": "Ti92 1.65", "C109": "H110 1.09, F113 1.31, F112 1.35, F111 1.40", "F111": "C109 1.40, Ti91 2.23"}, "bader_charges_e": {"Ti91": 2.29, "O101": -0.99, "C109": 1.8, "F111": -0.68, "sum over the atoms from the gas": -0.01}, "gap_eV": {"r²SCAN+rVV10": 2.64, "HSE06-D3(BJ)": 3.79}, "dipole_e_Å": -0.17, "other_bonds_since_the_reactants": "Ti91–O101 parted"}, {"state": "the saddle", "is": "a saddle", "energy_eV": 0.07, "lengths_Å": {"F111–C109": 1.86, "Ti91–F111": 1.9, "O101–C109": 2.53}, "imaginary_wavenumber_per_cm": 511, "stiff_vibrations_per_cm": [1318, 1417], "bonded_neighbours_Å": {"Ti91": "O100 1.74, O82 1.92, O88 1.92, O73 2.00, F111 1.90", "O101": "H110 1.17, Ti92 1.70", "C109": "F113 1.29, F112 1.30, H110 1.38", "F111": "Ti91 1.90"}, "bader_charges_e": {"Ti91": 2.33, "O101": -1.07, "C109": 1.46, "F111": -0.65, "sum over the atoms from the gas": -0.01}, "gap_eV": {"r²SCAN+rVV10": 2.64, "HSE06-D3(BJ)": 3.79}, "dipole_e_Å": -0.08, "other_bonds_since_the_reactants": "O101–H110 formed, and Ti91–O101 and C109–H110 parted"}, {"state": "the path's end", "is": "a minimum", "energy_eV": -0.1, "lengths_Å": {"F111–C109": 2.37, "Ti91–F111": 1.8, "O101–C109": 2.91}, "stiff_vibrations_per_cm": [3333], "bonded_neighbours_Å": {"Ti91": "O100 1.75, O82 1.93, O88 1.93, O73 2.04, F111 1.80", "O101": "H110 0.98, Ti92 1.76", "C109": "F113 1.29, F112 1.32", "F111": "Ti91 1.80"}, "bader_charges_e": {"Ti91": 2.34, "O101": -1.14, "C109": 1.39, "F111": -0.66, "sum over the atoms from the gas": -0.01}, "gap_eV": {"r²SCAN+rVV10": 2.63, "HSE06-D3(BJ)": 3.78}, "dipole_e_Å": -0.12, "other_bonds_since_the_reactants": "O101–H110 formed, and Ti91–O101 and C109–H110 parted"}]}, "structures": {"about": "Positions in Å of the reacting groups and the atoms that hold them, with the vacuum along +z. The minima and saddles are r²SCAN+rVV10's. The slab is periodic in its plane, so two bonded atoms may be printed a cell apart.", "the path's start": "O73 11.32 1.59 11.68; O82 13.12 2.05 13.30; O88 9.51 2.05 13.27; Ti91 11.32 1.54 13.59; Ti92 11.32 6.01 13.72; O100 11.33 -0.08 14.17; O101 11.31 4.78 14.82; C109 9.77 2.86 16.14; H110 9.66 3.76 15.54; F111 10.89 2.15 15.69; F112 8.73 2.01 16.02; F113 9.98 3.08 17.42", "the saddle": "O73 11.32 1.64 11.68; O82 13.14 1.99 13.26; O88 9.51 2.01 13.28; Ti91 11.33 1.52 13.67; Ti92 11.31 6.09 13.75; O100 11.32 -0.13 14.20; O101 11.24 5.09 15.12; C109 10.22 3.24 16.52; H110 10.66 4.33 15.80; F111 11.36 2.29 15.40; F112 9.14 2.53 16.35; F113 10.75 2.89 17.65", "the path's end": "O73 11.32 1.67 11.67; O82 13.15 1.95 13.26; O88 9.50 1.96 13.27; Ti91 11.33 1.52 13.71; Ti92 11.31 6.08 13.73; O100 11.32 -0.16 14.23; O101 11.21 5.10 15.18; C109 9.53 3.19 16.58; H110 10.57 4.49 15.60; F111 11.34 2.36 15.30; F112 8.71 2.22 16.21; F113 10.01 2.79 17.72"}, "notes_on_the_results": {"doubts": ["By the path's end, C109–H110 parted too. The search didn't ask for that, and the energies include it.", "By the path's start O101 has already moved by over 1 Å, with Ti91–O101 parted. No saddle was located for that, and one may lie higher."]}, "run_times": ["search for the step's paths with the learned potential PET-MAD and D3(BJ) (113 atoms): 5,704 s on 16 vCPUs (AMD EPYC).", "starts for a second search with the learned potential PET-MAD and D3(BJ) (113 atoms): 432 s on 8 vCPUs (Intel Xeon).", "searches for saddles and their ends with a learned potential, and not DFT (113 atoms): 277 s on one shared H100.", "single points on a second search's paths with the learned potential PET-MAD and D3(BJ) (113 atoms): 116 s on 4 vCPUs (Intel Xeon).", "r²SCAN+rVV10 relaxation, with the learned potential PET-MAD choosing the steps, 10 runs (108 to 113 atoms): 100 to 1,167 s each on 16 vCPUs (AMD EPYC, AMD EPYC 9755, Intel Xeon, Intel Xeon Platinum 8259CL).", "r²SCAN+rVV10 single point, with a search for lower electronic states, 13 runs (108 to 113 atoms): 270 to 1,056 s each on 16 vCPUs (AMD EPYC, AMD EPYC 9755, Intel Xeon).", "r²SCAN+rVV10 relaxation of a molecule in the DFT code, with the learned potential PET-MAD choosing the steps (5 atoms): 20 s on 8 vCPUs (AMD EPYC).", "r²SCAN+rVV10 single point of a molecule in the DFT code, with a search for lower electronic states (5 atoms): 22 s on 8 vCPUs (AMD EPYC).", "r²SCAN+rVV10 search for saddles and their ends in the DFT code, with the learned potential PET-MAD choosing the steps (113 atoms): 2,206 s on 16 vCPUs (AMD EPYC).", "rev-vdW-DF2 single point, with a search for lower electronic states, 2 runs (108 to 113 atoms): 171 to 222 s each on 16 vCPUs (Intel Xeon, Intel Xeon 6975P-C).", "RPBE single point, with a search for lower electronic states, 2 runs (108 to 113 atoms): 99 to 197 s each on 16 vCPUs (AMD EPYC 9755, Intel Xeon).", "HSE06-D3(BJ) single point, with a search for lower electronic states, 2 runs (108 to 113 atoms): 35 to 54 s each on one H100.", "ωB97M-V single point, with a search for lower electronic states, 2 runs (108 to 113 atoms): 85 to 105 s each on one H100.", "rev-vdW-DF2 single point of a molecule in the DFT code, with a search for lower electronic states (5 atoms): 11 s on 8 vCPUs (AMD EPYC).", "RPBE single point of a molecule in the DFT code, with a search for lower electronic states (5 atoms): 7 s on 8 vCPUs (AMD EPYC).", "HSE06-D3(BJ) single point of a molecule in the DFT code, with a search for lower electronic states (5 atoms): 18 s on 8 vCPUs (AMD EPYC).", "ωB97M-V single point of a molecule in the DFT code, with a search for lower electronic states (5 atoms): 46 s on 8 vCPUs (AMD EPYC).", "rev-vdW-DF2 single points on 3 structures in the DFT code, with a search for lower electronic states (113 atoms): 804 s on 16 vCPUs (Intel Xeon).", "RPBE single points on 3 structures in the DFT code, with a search for lower electronic states (113 atoms): 3,646 s on 16 vCPUs (Intel Xeon).", "HSE06-D3(BJ) single points on 3 structures in the DFT code, with a search for lower electronic states (113 atoms): 113 s on one H100.", "ωB97M-V single points on 3 structures in the DFT code, with a search for lower electronic states (113 atoms): 325 s on one H100.", "r²SCAN+rVV10 force constants by finite differences in the DFT code, 4 runs (108 to 113 atoms): 757 to 5,187 s each on 16 vCPUs (AMD EPYC, Intel Xeon, Intel Xeon 6975P-C).", "r²SCAN+rVV10 force constants by finite differences in the DFT code (5 atoms): 59 s on 8 vCPUs (AMD EPYC)."]}